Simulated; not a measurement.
{"formula": "Fe3CrV2(PO4)6", "space_group": "P1", "property": "refractive index and optical absorption", "method": {"name": "r²SCAN+U by independent particles, moved to HSE06's gap, without excitons, local fields, phonons or spin–orbit coupling", "program": "dft", "known_error": "We have no test on magnets, and in our tests on 54 other crystals with direct gaps over 1.2 eV, it missed the refractive index measured below the gap by 3% on average."}, "notes": ["In a magnet one shift for all transitions is crude, and those within an ion's own shell, which colour many such crystals, are missing.", "The onsets share the error of HSE06's gap. In our tests on 44 magnetic insulators of 3d metals, HSE06 missed the measured gap, mostly an edge of absorption, by 0.7 eV on average, and was usually too wide.", "Coordinates of k are in the reciprocal axes of the conventional cell.", "The remaining notes are on the crystal's structure and ground state.", "In our tests on oxides, the gap in r²SCAN with a U missed measured ones by 0.5 eV on average, and was about as often too wide as too narrow.", "r²SCAN+U can choose the wrong magnetic order, or give one to a crystal that really has none.", "With a U, an order of the d orbitals can distort a crystal far more than it really does."], "caution": "Some of these results are doubtful; see the notes after them.", "structure": {"cell": {"a": 8.299, "b": 8.301, "c": 8.377, "alpha": 61.71, "beta": 61.73, "gamma": 62.06}, "sites": [["Fe", "1a", 0, 0, 0], ["Fe", "1a", 0.2102, 0.2098, 0.2035], ["Fe", "1a", 0.5009, 0.5003, 0.5001], ["Cr", "1a", 0.714, 0.7139, 0.7094], ["V", "1a", 0.3549, 0.354, 0.352], ["V", "1a", 0.8572, 0.8558, 0.852], ["P", "1a", 0.1051, 0.8047, 0.3988], ["P", "1a", 0.309, 0.6043, 0.8978], ["P", "1a", 0.4044, 0.1043, 0.8037], ["P", "1a", 0.6056, 0.9025, 0.3084], ["P", "1a", 0.8066, 0.4024, 0.1011], ["P", "1a", 0.9011, 0.3105, 0.6017], ["O", "1a", 0.0316, 0.8473, 0.2448], ["O", "1a", 0.1037, 0.7599, 0.9115], ["O", "1a", 0.1064, 0.2944, 0.4481], ["O", "1a", 0.1775, 0.9617, 0.3569], ["O", "1a", 0.249, 0.0286, 0.8486], ["O", "1a", 0.2598, 0.6012, 0.4132], ["O", "1a", 0.2912, 0.4508, 0.1009], ["O", "1a", 0.3479, 0.5302, 0.7453], ["O", "1a", 0.3653, 0.1737, 0.9596], ["O", "1a", 0.4186, 0.2589, 0.6026], ["O", "1a", 0.4514, 0.1081, 0.2906], ["O", "1a", 0.4652, 0.6778, 0.8539], ["O", "1a", 0.5285, 0.749, 0.3499], ["O", "1a", 0.6036, 0.4153, 0.2559], ["O", "1a", 0.6099, 0.9493, 0.7874], ["O", "1a", 0.6756, 0.8608, 0.4644], ["O", "1a", 0.7496, 0.3498, 0.5251], ["O", "1a", 0.7604, 0.9163, 0.1058], ["O", "1a", 0.7921, 0.6075, 0.9456], ["O", "1a", 0.8505, 0.2488, 0.0257], ["O", "1a", 0.8569, 0.4662, 0.674], ["O", "1a", 0.9134, 0.1059, 0.7575], ["O", "1a", 0.9507, 0.7888, 0.602], ["O", "1a", 0.9623, 0.362, 0.1725]], "relaxed_in": "r²SCAN+U (U = 2.5 eV on Fe, 1 eV on Cr and 1 eV on V)", "starting_structure": "a calculated one from the Materials Project"}, "values": {"refractive_index_at_long_wavelengths": 1.8, "electronic_permittivity": 3.24, "refractive_index_at_589_nm": 1.84, "refractive_index_at_589_nm_by_polarisation": {"nearly perpendicular to the ab plane": 1.81, "at 58° from b": 1.83, "at 31° from a": 1.88}, "birefringence_at_long_wavelengths": 0.058, "birefringence_at_589_nm": 0.066, "abbe_number": 24, "onset_of_direct_absorption_at_1_per_μm_eV": 3.25, "onset_above_band_gap_eV": 0.14, "onset_of_direct_absorption_at_10_per_μm_eV": 4.4, "direct_absorption_at_589_nm_per_μm": 0, "efficiency_of_an_ideal_solar_cell_0.5_μm_thick_by_direct_absorption_percent": 1.1}, "ground_state": {"method": "r²SCAN+U", "program": "dft", "energy_above_hull_meV_per_atom": 39, "magnetic_order": "ferrimagnetic"}, "notes_on_the_results": {"notes": ["Every transition is moved up by 1.62 eV, which makes the least direct gap 3.24 eV, as in HSE06. The band gap in HSE06 is 3.10 eV, and without a phonon or the flip of a spin nothing is absorbed between the two.", "The transition across r²SCAN+U's least direct gap, at the zone-boundary point k = (0, 0.5, 0.5), is forbidden or nearly so: its Kane energy 2|p|²/m is under 0.01 eV. No transition at that point up to 3.0 eV higher has a mean Kane energy of 1 eV.", "Some polarisation reaches 1 per μm at 3.24 eV, but from 3.37 to 3.81 eV none does, and only at 3.97 eV do they all. The first polarisation lies at 60° from b and the last at 39° from c, 45° apart. In between, the strongest absorption falls back to 0.03 per μm, at 3.41 eV.", "Up to 10 eV, the mean ε₂, smoothed by 0.1 eV, has peaks of 0.97 at 4.5 eV, 2.0 at 5.1 eV, 1.9 at 5.8 eV and 2.0 at 8.2 eV.", "Sunlight (AM1.5G) offers 1.3 mA/cm² above the band gap of 3.10 eV, of which a film 500 nm thick on a mirror, with no reflection at its front, absorbs 0.4 by direct transitions. With only the radiative loss of a perfect absorber with that gap, a film's efficiency would be 1.1%.", "A weaker band lies below the main absorption, and the onset at 1 per μm may be either's.", "The remaining notes are on the crystal's structure and ground state.", "The crystal's structure is within 0.1 Å of space group R3.", "The crystal's relaxation began in space group R3 with 36 atoms in the primitive cell, and didn't keep that symmetry."]}, "run_times": {"this_property": ["HSE06 single point with band energies (36 atoms, 3×3×3 k-mesh, bands at 7 k-points, spin-polarised): 3.0 min on 32 vCPUs (AMD EPYC).", "r²SCAN+U single point with independent-particle optics (36 atoms, 5×5×5 k-mesh, 259 bands, k·p interpolation between the k-points, spin-polarised): 6.2 min on 16 vCPUs (AMD EPYC).", "r²SCAN+U single point with independent-particle optics (36 atoms, 5×5×5 k-mesh, 1 k-point for the optics, 79 empty bands, spin-polarised): 7.0 min on 16 vCPUs (AMD EPYC).", "Together these used 5.1 vCPU-hours."]}}